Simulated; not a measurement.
{"formula": "GdOBr", "space_group": "P4/nmm", "property": "infrared spectrum", "method": {"name": "r²SCAN+rVV10, from the harmonic vibrations at Γ and the Born charges, with those charges from Berry phases, and with the electronic permittivity in HSE06", "program": "dft", "known_error": "In our tests of r²SCAN on 200 measured infrared and Raman lines of 41 crystals, half of the frequencies were within 1.6% and nine in ten within 7%, soft ones worst, but no intensity was compared with a measurement; none of those tests was on a magnet."}, "notes": ["In our tests HSE06's electronic permittivity was 5% below the measured one in MnO, and 7 to 25% below PBEsol+U's in four oxides.", "By symmetry, the optical modes are 2A1g + B1g + 3Eg, seen in Raman spectra alone; and 2A2u + 2Eu, seen in infrared spectra alone.", "Only a few kinds of bond are examined in naming a mode's motion, so it may also stretch others.", "The lines are at their harmonic, transverse frequencies. Stability away from Γ wasn't calculated. Intensities are areas, averaged over directions and for a mole of the formula as it's written. A relative one has the largest as 100, and is null where symmetry forbids the line. Brackets give the direction of the field that is absorbed. Only the main shares of the kinetic energy are given.", "The remaining notes are on the crystal's structure and ground state.", "The gap in r²SCAN+rVV10 is typically 20 to 30% too narrow, by our tests.", "r²SCAN+rVV10 can choose the wrong magnetic order, or give one to a crystal that really has none."], "structure": {"origin_choice": 2, "cell": {"a": 3.883, "c": 8.094}, "sites": [["Gd", "2c", 0.25, 0.25, 0.1434], ["O", "2a", 0.75, 0.25, 0], ["Br", "2c", 0.25, 0.25, 0.6596]], "relaxed_in": "r²SCAN+rVV10", "starting_structure": "a calculated one from the Materials Project"}, "values": {"infrared_active_lines": 4, "strongest_line_cm-1": 356, "its_intensity_km_per_mol": 1218, "total_intensity_km_per_mol": 1661, "highest_polar_longitudinal_frequency_cm-1": 576, "lines": [{"frequency_cm-1": 82, "symmetry": "Eu (⊥ c)", "relative_intensity": 9, "raman_active": false, "kinetic_energy": "Br 68%, Gd 30%"}, {"frequency_cm-1": 87, "symmetry": "Eg", "relative_intensity": null, "raman_active": true, "kinetic_energy": "Br 94%"}, {"frequency_cm-1": 119, "symmetry": "A2u (∥ c)", "relative_intensity": 3, "raman_active": false, "kinetic_energy": "Br 68%, Gd 32%"}, {"frequency_cm-1": 120, "symmetry": "Eg", "relative_intensity": null, "raman_active": true, "kinetic_energy": "Gd 94%"}, {"frequency_cm-1": 125, "symmetry": "A1g", "relative_intensity": null, "raman_active": true, "kinetic_energy": "Br 89%"}, {"frequency_cm-1": 193, "symmetry": "A1g", "relative_intensity": null, "raman_active": true, "kinetic_energy": "Gd 89%"}, {"frequency_cm-1": 356, "symmetry": "Eu (⊥ c)", "relative_intensity": 100, "raman_active": false, "kinetic_energy": "O 92%", "motion": "stretches Gd–O"}, {"frequency_cm-1": 371, "symmetry": "B1g", "relative_intensity": null, "raman_active": true, "kinetic_energy": "O 100%", "motion": "stretches Gd–O"}, {"frequency_cm-1": 513, "symmetry": "A2u (∥ c)", "relative_intensity": 25, "raman_active": false, "kinetic_energy": "O 93%", "motion": "stretches Gd–O"}, {"frequency_cm-1": 516, "symmetry": "Eg", "relative_intensity": null, "raman_active": true, "kinetic_energy": "O 100%", "motion": "stretches Gd–O"}]}, "ground_state": {"method": "r²SCAN+rVV10", "program": "dft", "energy_above_hull_meV_per_atom": 0, "magnetic_order": "antiferromagnetic"}, "notes_on_the_results": {"notes": ["The Born charges, as means over directions and each element's atoms, are 3.93 for Gd, −2.64 for O and −1.29 for Br."]}, "run_times": {"this_property": ["r²SCAN+rVV10 finite-difference Γ-point phonons with their ground state (6 atoms, 72 k-points, spin-polarised): 41 s on 16 vCPUs (AMD EPYC).", "r²SCAN+rVV10 single point with Berry-phase polarisation, 9 runs (6 atoms, 108 k-points, spin-polarised): 11 to 25 s each on 4 vCPUs (AMD EPYC), summing to 2.4 min.", "HSE06 single point (6 atoms, 18 k-points, spin-polarised): 10 s on 16 vCPUs (AMD EPYC).", "HSE06 DFPT permittivity and Born charges with their ground state (6 atoms, 18 k-points, further k-points of its own for the field's response, spin-polarised): 69 s on 16 vCPUs (AMD EPYC).", "Together these used 41 vCPU-minutes."]}}